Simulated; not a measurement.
{"formula": "GaO", "space_group": "Imm2", "property": "refractive index and optical absorption", "method": {"name": "r²SCAN by independent particles, moved to HSE06's gap, without excitons, local fields, phonons or spin–orbit coupling", "program": "dft", "known_error": "In our tests on 54 crystals with direct gaps over 1.2 eV, it missed the refractive index measured below the gap by 3% on average, while Abbe numbers were about a quarter too high, and absorption near the edge was often only half the measured."}, "notes": ["The onsets share the error of HSE06's gap. In our tests on 31 oxides and halides of Zn, Cd, Ga, In, Ge, Sn or Sb, HSE06's gap was nearly always narrower than the measured one, by 0.55 eV on average.", "Coordinates of k are in the reciprocal axes of the conventional cell.", "The remaining notes are on the crystal's structure and ground state.", "The crystal lies 37 meV per atom above another structure of this formula, one from our own calculations in space group Pbca.", "The gap in r²SCAN is typically 20 to 30% too narrow, by our tests."], "values": {"refractive_index_at_long_wavelengths": 1.97, "electronic_permittivity": 3.87, "refractive_index_at_589_nm": 2.05, "refractive_index_at_589_nm_by_polarisation": {"along a": 2.03, "along b": 2.18, "along c": 1.92}, "birefringence_at_long_wavelengths": 0.186, "birefringence_at_589_nm": 0.26, "abbe_number": 14, "onset_of_direct_absorption_at_1_per_μm_eV": 2.86, "onset_above_band_gap_eV": 0.05, "onset_of_direct_absorption_at_10_per_μm_eV": 4.62, "direct_absorption_at_589_nm_per_μm": 0, "efficiency_of_an_ideal_solar_cell_0.5_μm_thick_by_direct_absorption_percent": 5.9}, "structure": {"cell": {"a": 3.082, "b": 8.15, "c": 4.87}, "sites": [["Ga", "4d", 0, 0.1488, 0], ["O", "4d", 0, 0.2507, 0.3504]], "relaxed_in": "r²SCAN", "starting_structure": "a calculated one from the Alexandria database"}, "ground_state": {"method": "r²SCAN", "program": "dft", "energy_above_hull_meV_per_atom": 37, "magnetic_order": "none"}, "notes_on_the_results": {"notes": ["Every transition is moved up by 0.74 eV, which makes the least direct gap 2.84 eV, as in HSE06. That is also its band gap, to within 0.02 eV.", "The transition across r²SCAN's least direct gap, at the zone-boundary point k = (0, 1, 0), is allowed: its Kane energy 2|p|²/m is 3.85 eV, as a mean over polarisations (0.00 along a, 12 along b and 0.00 along c).", "Some polarisation reaches 1 per μm at 2.84 eV, and at 5.13 eV all of them do, a spread of 2.30 eV. By axis, it is first reached at 5.13 eV along a, 2.84 eV along b and 3.84 eV along c.", "Up to 10 eV, the mean ε₂, smoothed, has peaks of 6.7 at 5.4 eV and 4.3 at 9.0 eV.", "Sunlight (AM1.5G) offers 3.0 mA/cm² above the band gap of 2.82 eV, of which a film 500 nm thick on a mirror, with no reflection at its front, absorbs 2.6. With only the radiative loss of a perfect absorber with that gap, a film's efficiency would be 5.9%."]}, "run_times": {"this_property": ["HSE06 single point with band energies (4 atoms, 135 k-points, bands at 2 k-points): 9 s on 16 vCPUs (AMD EPYC).", "r²SCAN single point with independent-particle optics, 2 runs (4 atoms, 300 k-points): 6 s (1 k-point for the optics, 7 empty bands) and 31 s (14 empty bands) on 4 vCPUs (AMD EPYC).", "Together these used 4.9 vCPU-minutes."]}}